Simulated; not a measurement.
{"material": "Al0.67Sc0.33N with Lu on 4.17% of the cation sites, stress-free", "wanted": "its permittivity, stiffness and piezoelectric constants", "series": ["Wurtzites with 2 Lu on cation sites, in a cell of 48 formula units, stress-free: the host changes", "Al0.67Sc0.33N with 2 X on cation sites, in a cell of 48 formula units, stress-free: the element X changes", "Al0.67Sc0.33N with n Lu on cation sites, in a cell of 48 formula units, stress-free: the number n changes"], "method": "Plane-wave PAW DFT in our DFT code, at 0 K, in a neutral periodic cell of 48 formula units, Al30Sc16Lu2N48, with a smooth cutoff centred at 570 eV (510 in HSE06). Structures were searched with the learned potential PET-MAD, and relaxed on the forces of r²SCAN+rVV10. The cations are in one fixed quasi-random arrangement. The cell's a and c are relaxed, and it keeps its hexagonal shape. Values in r²SCAN, PBEsol, LDA and HSE06 are each relaxed again in that functional, on its own lattice. Gaps are between the last filled and the first empty level on four k-points that include Γ, after a search for lower electronic states. Optical permittivities and Born charges are by perturbation theory, on k-points that our DFT code refines. The ions' harmonic response, the stiffness and the Berry phases are by finite differences on the k-point (¼, ¼, ¼), and in HSE06 on those four points.", "definitions": "Permittivities are relative and at fixed strain, stiffnesses are at fixed field, and piezoelectric constants are the proper ones. All are those of one domain, with no part from moving walls, hopping defects or a change of phase. Axis 3 is c, from a cation to the anion that it bonds along c, and the tensors are averaged about it. d33f = e33/C33 and e31f = e31 − e33·C13/C33 are a clamped film's, kt² = e33²/(e33² + ε₀·ε33·C33), and the sound speed is the longitudinal one at open circuit. The effective polar frequency is that at which one vibration with all the Born charges' strength would give the ions' part of the permittivity. The shifts are means along axis 3, for a field or a strain along it, and linearity is tested only there. Coordinations are Hoppe's effective ones.", "known_errors": ["Mean errors of r²SCAN+rVV10 against measurements at room temperature, with marks that were set beforehand: undoped wurtzites' stiffness, 5% on 15 values (mark 10%); undoped wurtzites' piezoelectric constants, 17% on 6 values (mark 20%); undoped wurtzites' static permittivity, 8% on 5 values (mark 15%); AlScN's stiffness, 5% on 14 values (mark 10%) and 8% on 6 changes with doping (mark 50%); AlScN's piezoelectric constants e, 10% on 11 values (mark 20%) and 22% on 2 changes with doping (mark 50%); AlScN's piezoelectric constants d, 13% on 7 values (mark 30%); d33 in wurtzite alloys other than AlScN, 57% on 4 values (mark 30%), which misses; their gain in d33, 37% on 6 changes with doping (mark 50%); AlN alloys' coupling, 36% on 7 values (mark 30%) and 65% on 2 changes with doping (mark 50%), which misses; AlN alloys' sound speed, 6% on 5 values (mark 7%) and 20% on 3 changes with doping (mark 50%); AlN alloys' static permittivity, 19% on 8 values (mark 20%); wurtzites' optical permittivity, 12% on 11 values (mark 10%) and 37% on 5 changes with doping (mark 50%), which misses.", "For AlN and its alloys alone, the sizes were off by these amounts: static permittivity −35 to +15% (9 values); constants e −13 to +24% (14 values); constants d −22 to +28% (9 values); coupling −4 to +94% (7 values); stiffness −16 to +14% (19 values); optical permittivity −6 to −3% (3 values).", "Most alloys' measured values are films' or resonators', and laboratories differ by up to about half, so that error may not all be the method's. Strained films, GaN's piezoelectric constants and hosts other than AlN, GaN and ZnO weren't checked against measurements.", "Against denser k-meshes, in three alloys, the semilocal permittivities, stiffnesses and e33 moved by 0.2% at most, and the shears' e by under 2%.", "In 8 polar cells VASP, along our DFT code's patterns of shifts, differed on average by 12.6% in the ions' part of ε33, 1.2% in e33 and 0.3% in C33.", "In 12 nitride alloys, the standard deviation between two or three quasi-random arrangements was 0 to 8% in e33, 1 to 12% in d33f and 0 to 5% in ε33."], "phases": {"wurtzite": {"static_permittivity_33": {"r²SCAN+rVV10": 13.41, "r²SCAN": 13.35, "PBEsol": 14.49, "LDA": 14.37, "HSE06": 13.25}, "static_permittivity_11": {"r²SCAN+rVV10": 9.6, "r²SCAN": 9.65, "PBEsol": 10.17, "LDA": 9.99, "HSE06": 9.41}, "optical_permittivity_33": {"r²SCAN+rVV10": 5.31, "r²SCAN": 5.28, "PBEsol": 5.83, "LDA": 5.79, "HSE06": 5.03}, "optical_permittivity_11": {"r²SCAN+rVV10": 5.07, "r²SCAN": 5.05, "PBEsol": 5.52, "LDA": 5.49, "HSE06": 4.82}, "e33_C_per_m2": {"r²SCAN+rVV10": 2.64, "r²SCAN": 2.51, "PBEsol": 2.83, "LDA": 3.01, "HSE06": 2.64}, "e31_C_per_m2": {"r²SCAN+rVV10": -0.76, "r²SCAN": -0.72, "PBEsol": -0.79, "LDA": -0.84, "HSE06": -0.74}, "e15_C_per_m2": {"r²SCAN+rVV10": -0.23, "r²SCAN": -0.22, "PBEsol": -0.23, "LDA": -0.24, "HSE06": -0.22}, "d33_pm_per_V": {"r²SCAN+rVV10": 27.0, "r²SCAN": 24.1, "PBEsol": 36.9, "LDA": 41.7, "HSE06": 26.9}, "d31_pm_per_V": {"r²SCAN+rVV10": -9.7, "r²SCAN": -8.7, "PBEsol": -13.0, "LDA": -14.6, "HSE06": -9.6}, "d15_pm_per_V": {"r²SCAN+rVV10": -2.2, "r²SCAN": -2.1, "PBEsol": -2.4, "LDA": -2.3, "HSE06": -2.1}, "d33f_pm_per_V": {"r²SCAN+rVV10": 13.55, "r²SCAN": 12.65, "PBEsol": 16.6, "LDA": 17.53, "HSE06": 13.62}, "e31f_C_per_m2": {"r²SCAN+rVV10": -2.59, "r²SCAN": -2.38, "PBEsol": -2.99, "LDA": -3.32, "HSE06": -2.57}, "thickness_coupling_kt2_percent": {"r²SCAN+rVV10": 23.1, "r²SCAN": 21.2, "PBEsol": 26.8, "LDA": 29.3, "HSE06": 23.4}, "C33_GPa": {"r²SCAN+rVV10": 194, "r²SCAN": 199, "PBEsol": 170, "LDA": 172, "HSE06": 194}, "C11_GPa": {"r²SCAN+rVV10": 302, "r²SCAN": 301, "PBEsol": 286, "LDA": 301, "HSE06": 304}, "C12_GPa": {"r²SCAN+rVV10": 152, "r²SCAN": 147, "PBEsol": 150, "LDA": 161, "HSE06": 150}, "C13_GPa": {"r²SCAN+rVV10": 135, "r²SCAN": 131, "PBEsol": 133, "LDA": 142, "HSE06": 134}, "C44_GPa": {"r²SCAN+rVV10": 103, "r²SCAN": 102, "PBEsol": 98, "LDA": 103, "HSE06": 104}, "sound_speed_along_c_km_per_s": {"r²SCAN+rVV10": 8.2, "r²SCAN": 8.2, "PBEsol": 7.86, "LDA": 7.93, "HSE06": 8.2}, "gap_eV": {"r²SCAN+rVV10": 3.68, "r²SCAN": 3.72, "PBEsol": 3.18, "LDA": 3.11, "HSE06": 4.56}, "lattice_constants_A": {"r²SCAN+rVV10": [3.291, 4.995], "r²SCAN": [3.293, 5.017], "PBEsol": [3.299, 4.967], "LDA": [3.277, 4.906], "HSE06": [3.293, 4.997]}, "what_explains_them_in_r²SCAN+rVV10": {"c_over_a": 1.518, "mean_u": 0.398, "least_and_most_buckling_of_a_column_A": [0.28, 0.62], "volume_per_cation_site_A3": 23.43, "density_g_per_cm3": 3.767, "by_element": {"Al": {"coordination": 4.0, "bond_A": 1.91, "bader_charge_e": 2.49, "born_charge_11_33_e": [2.65, 2.76], "shift_against_N_pm_per_MV_per_cm": 0.27, "shift_against_N_pm_per_percent_of_strain": 1.08}, "Sc": {"coordination": 4.0, "bond_A": 2.079, "bader_charge_e": 1.88, "born_charge_11_33_e": [3.01, 3.26], "shift_against_N_pm_per_MV_per_cm": 0.47, "shift_against_N_pm_per_percent_of_strain": 2.32}, "Lu": {"coordination": 4.1, "bond_A": 2.163, "bader_charge_e": 1.93, "born_charge_11_33_e": [2.86, 3.16], "shift_against_N_pm_per_MV_per_cm": 0.43, "shift_against_N_pm_per_percent_of_strain": 2.09}, "N": {"coordination": 3.8, "bond_A": 1.956, "bader_charge_e": -2.26, "born_charge_11_33_e": [-2.78, -2.94]}}, "largest_shear_stress_that_the_held_shape_leaves_GPa": 0.4, "effective_polar_frequency_11_33_per_cm": [604, 478], "ions'_part_of_the_permittivity_33": {"linear": 8.1, "between fields of ±1 MV/cm": 8.09}, "with_the_ions_clamped": {"e33_C_per_m2": -0.49, "C33_GPa": 354}, "ions'_part_of_e33_C_per_m2": {"linear": 3.13, "between strains of ±0.5%": 3.13}}}}, "changes": {"from": "AlN with Sc on 33.3% of the cation sites, stress-free", "the wurtzite phase's static permittivity along c": {"r²SCAN+rVV10": 0.48, "r²SCAN": 0.46, "PBEsol": 0.58, "LDA": 0.61, "HSE06": 0.47, "methods_agree_on_the_sign": "yes"}, "the wurtzite phase's e33, in C/m²": {"r²SCAN+rVV10": 0.12, "r²SCAN": 0.1, "PBEsol": 0.14, "LDA": 0.16, "HSE06": 0.11, "methods_agree_on_the_sign": "yes"}, "the wurtzite phase's d33 with its plane clamped, in pm/V": {"r²SCAN+rVV10": 1.49, "r²SCAN": 1.33, "PBEsol": 2.08, "LDA": 2.24, "HSE06": 1.45, "methods_agree_on_the_sign": "yes"}, "the wurtzite phase's thickness coupling kt², in %": {"r²SCAN+rVV10": 2.1, "r²SCAN": 1.9, "PBEsol": 2.8, "LDA": 2.9, "HSE06": 2.0, "methods_agree_on_the_sign": "yes"}, "the wurtzite phase's C33, in GPa": {"r²SCAN+rVV10": -15, "r²SCAN": -14, "PBEsol": -15, "LDA": -15, "HSE06": -14, "methods_agree_on_the_sign": "yes"}}, "r²SCAN+rVV10_structure_of_the_wurtzite_phase": {"cell_A": [[9.874, 0.0, 0.0], [0.0, 11.401, 0.0], [0.0, 0.0, 9.989]], "fractional_positions": {"Al": "0.9987 0.0108 0.0030; 0.1668 0.2430 0.0002; 0.9986 0.1592 0.2516; 0.9951 0.0051 0.5031; 0.1526 0.2533 0.5038; 0.9965 0.1625 0.7533; 0.1668 0.4127 0.7564; 0.1608 0.9278 0.2544; 0.9970 0.4983 0.5139; 0.9986 0.6707 0.7533; 0.1626 0.9249 0.7533; 0.3339 0.1698 0.2630; 0.5055 0.4089 0.2581; 0.5113 0.2490 0.5003; 0.3398 0.4952 0.0096; 0.5011 0.7478 0.9988; 0.5087 0.9212 0.2585; 0.5131 0.7526 0.5060; 0.5028 0.9134 0.7470; 0.8321 0.2441 0.0041; 0.6669 0.1608 0.2580; 0.6724 0.9973 0.5050; 0.8330 0.2393 0.5026; 0.6728 0.1564 0.7479; 0.6593 0.4982 0.0042; 0.8325 0.9251 0.2577; 0.6695 0.5056 0.5030; 0.8295 0.7519 0.5134; 0.6662 0.6722 0.7543; 0.8394 0.9233 0.7470", "Sc": "0.1631 0.4046 0.2399; 0.9973 0.4922 0.9844; 0.1679 0.7595 0.9868; 0.1619 0.7566 0.5068; 0.3345 0.0015 0.0056; 0.5027 0.2523 0.9999; 0.3364 0.9996 0.4833; 0.3303 0.1662 0.7324; 0.4997 0.4170 0.7427; 0.3393 0.6741 0.2411; 0.3318 0.4947 0.4856; 0.3387 0.6649 0.7471; 0.6693 0.9989 0.9954; 0.8271 0.4065 0.2512; 0.8290 0.7593 0.9838; 0.6646 0.6719 0.2439", "Lu": "0.9953 0.6721 0.2482; 0.8272 0.4077 0.7371", "N": "0.9965 0.0015 0.1950; 0.1664 0.2271 0.1918; 0.9967 0.1655 0.4421; 0.1451 0.4118 0.4474; 0.0029 0.0028 0.6922; 0.1449 0.2558 0.6936; 0.9988 0.1727 0.9453; 0.1836 0.4060 0.9528; 0.9938 0.4935 0.1886; 0.1713 0.7715 0.1985; 0.9855 0.6605 0.4678; 0.1490 0.9270 0.4418; 0.0133 0.5077 0.7110; 0.1578 0.7601 0.7191; 0.9983 0.6667 0.9452; 0.1554 0.9362 0.9417; 0.3383 0.0047 0.2268; 0.5017 0.2450 0.2123; 0.3306 0.1863 0.4582; 0.5193 0.4104 0.4499; 0.3339 0.9858 0.6954; 0.5190 0.2408 0.6908; 0.3269 0.1707 0.9406; 0.4988 0.4257 0.9497; 0.3456 0.4898 0.2071; 0.5024 0.7703 0.1863; 0.3468 0.6773 0.4574; 0.5203 0.9105 0.4467; 0.3190 0.4909 0.6916; 0.5149 0.7561 0.6941; 0.3432 0.6571 0.9624; 0.4986 0.9033 0.9357; 0.6674 0.0029 0.2060; 0.8319 0.2303 0.1951; 0.6692 0.1606 0.4476; 0.8322 0.4118 0.4732; 0.6681 0.9949 0.6978; 0.8339 0.2224 0.6882; 0.6767 0.1693 0.9368; 0.8135 0.4055 0.9582; 0.6543 0.4939 0.1944; 0.8257 0.7730 0.1902; 0.6723 0.6686 0.4533; 0.8358 0.9170 0.4524; 0.6600 0.5200 0.6894; 0.8332 0.7551 0.7089; 0.6553 0.6589 0.9471; 0.8489 0.9328 0.9334"}}, "run_times": ["one phase's search with PET-MAD, and its r²SCAN+rVV10 relaxations in our DFT code, 2 runs (96 atoms): 140 s each on 8 vCPUs (AMD EPYC).", "r²SCAN+rVV10 relaxations and responses to fields and strains, for 1 phase, in our DFT code (96 atoms): 558 s on 16 vCPUs (AMD EPYC).", "the phases relaxed again in r²SCAN, in our DFT code, with steps from PET-MAD (96 atoms): 46 s on 8 vCPUs (AMD EPYC).", "r²SCAN relaxations and responses to fields and strains, for 1 phase, in our DFT code (96 atoms): 434 s on 16 vCPUs (AMD EPYC).", "the phases relaxed again in PBEsol, in our DFT code, with steps from PET-MAD (96 atoms): 50 s on 8 vCPUs (AMD EPYC).", "PBEsol relaxations and responses to fields and strains, for 1 phase, in our DFT code (96 atoms): 490 s on 16 vCPUs (AMD EPYC).", "the phases relaxed again in LDA, in our DFT code, with steps from PET-MAD (96 atoms): 42 s on 8 vCPUs (AMD EPYC).", "LDA relaxations and responses to fields and strains, for 1 phase, in our DFT code (96 atoms): 267 s on 16 vCPUs (AMD EPYC).", "HSE06 relaxations and responses to fields and strains, for 1 phase, in our DFT code (96 atoms): 168 s on one H200."]}